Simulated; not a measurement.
{"formula": "SrCa5Te6", "space_group": "C2/m", "property": "infrared spectrum", "method": {"name": "r²SCAN+rVV10, from the harmonic vibrations at Γ and the Born charges, with the response to a field in r²SCAN", "program": "dft", "known_error": "In our tests of r²SCAN on 200 measured infrared and Raman lines of 41 crystals, half of the frequencies were within 1.6% and nine in ten within 7%, soft ones worst, but no intensity was compared with a measurement."}, "notes": ["By symmetry, the optical modes are 7Ag + 8Bg, seen in Raman spectra alone; and 7Au + 11Bu, seen in infrared spectra alone.", "Only a few kinds of bond are examined in naming a mode's motion, so it may also stretch others.", "The lines are at their harmonic, transverse frequencies. Stability away from Γ wasn't calculated. Intensities are areas, averaged over directions and for a mole of the formula as it's written. A relative one has the largest as 100, and is null where symmetry forbids the line. Brackets give the direction of the field that is absorbed. Only the main shares of the kinetic energy are given.", "The values leave out spin–orbit coupling.", "The remaining notes are on the crystal's structure and ground state.", "The gap in r²SCAN+rVV10 is typically 20 to 30% too narrow, by our tests.", "With spin–orbit coupling a gap in r²SCAN+rVV10 is usually too narrow, so it needn't be nearer the real one than the gap without."], "caution": "Some of these results are doubtful; see the notes after them.", "values": {"infrared_active_lines": 18, "strongest_line_cm-1": 158, "its_intensity_km_per_mol": 878, "total_intensity_km_per_mol": 2985, "highest_polar_longitudinal_frequency_cm-1": 224, "lines": [{"frequency_cm-1": 72, "symmetry": "Bu (⊥ b)", "relative_intensity": 0, "raman_active": false, "kinetic_energy": "Te 70%, Sr 19%"}, {"frequency_cm-1": 75, "symmetry": "Au (∥ b)", "relative_intensity": 0, "raman_active": false, "kinetic_energy": "Te 73%, Sr 17%"}, {"frequency_cm-1": 76, "symmetry": "Bg", "relative_intensity": null, "raman_active": true, "kinetic_energy": "Te 80%, Ca 20%"}, {"frequency_cm-1": 77, "symmetry": "Bu (⊥ b)", "relative_intensity": 0, "raman_active": false, "kinetic_energy": "Te 71%, Sr 23%"}, {"frequency_cm-1": 80, "symmetry": "Ag", "relative_intensity": null, "raman_active": true, "kinetic_energy": "Te 86%"}, {"frequency_cm-1": 81, "symmetry": "Bg", "relative_intensity": null, "raman_active": true, "kinetic_energy": "Te 87%"}, {"frequency_cm-1": 82, "symmetry": "Bu (⊥ b)", "relative_intensity": 0, "raman_active": false, "kinetic_energy": "Te 90%"}, {"frequency_cm-1": 83, "symmetry": "Bg", "relative_intensity": null, "raman_active": true, "kinetic_energy": "Te 92%"}, {"frequency_cm-1": 89, "symmetry": "Ag", "relative_intensity": null, "raman_active": true, "kinetic_energy": "Te 98%"}, {"frequency_cm-1": 93, "symmetry": "Bg", "relative_intensity": null, "raman_active": true, "kinetic_energy": "Te 94%"}, {"frequency_cm-1": 97, "symmetry": "Au (∥ b)", "relative_intensity": 0, "raman_active": false, "kinetic_energy": "Te 94%"}, {"frequency_cm-1": 101, "symmetry": "Au (∥ b)", "relative_intensity": 0, "raman_active": false, "kinetic_energy": "Te 94%"}, {"frequency_cm-1": 103, "symmetry": "Ag", "relative_intensity": null, "raman_active": true, "kinetic_energy": "Te 97%"}, {"frequency_cm-1": 107, "symmetry": "Ag", "relative_intensity": null, "raman_active": true, "kinetic_energy": "Te 98%"}, {"frequency_cm-1": 116, "symmetry": "Ag", "relative_intensity": null, "raman_active": true, "kinetic_energy": "Te 99%"}, {"frequency_cm-1": 126, "symmetry": "Bu (⊥ b)", "relative_intensity": 5, "raman_active": false, "kinetic_energy": "Sr 58%, Ca 22%, Te 20%", "motion": "stretches Sr–Te"}, {"frequency_cm-1": 128, "symmetry": "Au (∥ b)", "relative_intensity": 5, "raman_active": false, "kinetic_energy": "Sr 48%, Ca 33%, Te 19%", "motion": "stretches Sr–Te"}, {"frequency_cm-1": 131, "symmetry": "Bu (⊥ b)", "relative_intensity": 7, "raman_active": false, "kinetic_energy": "Sr 57%, Te 27%, Ca 16%", "motion": "stretches Sr–Te"}, {"frequency_cm-1": 142, "symmetry": "Bu (⊥ b)", "relative_intensity": 7, "raman_active": false, "kinetic_energy": "Ca 89%", "motion": "stretches Ca–Te"}, {"frequency_cm-1": 147, "symmetry": "Bg", "relative_intensity": null, "raman_active": true, "kinetic_energy": "Ca 89%", "motion": "stretches Ca–Te"}, {"frequency_cm-1": 153, "symmetry": "Bg", "relative_intensity": null, "raman_active": true, "kinetic_energy": "Ca 90%", "motion": "stretches Ca–Te"}, {"frequency_cm-1": 155, "symmetry": "Au (∥ b)", "relative_intensity": 59, "raman_active": false, "kinetic_energy": "Ca 70%, Te 19%", "motion": "stretches Ca–Te"}, {"frequency_cm-1": 156, "symmetry": "Bu (⊥ b)", "relative_intensity": 89, "raman_active": false, "kinetic_energy": "Ca 79%, Te 21%", "motion": "stretches Ca–Te"}, {"frequency_cm-1": 156, "symmetry": "Au (∥ b)", "relative_intensity": 26, "raman_active": false, "kinetic_energy": "Ca 75%, Te 20%", "motion": "stretches Ca–Te"}, {"frequency_cm-1": 158, "symmetry": "Bu (⊥ b)", "relative_intensity": 100, "raman_active": false, "kinetic_energy": "Ca 76%, Te 22%", "motion": "stretches Ca–Te"}, {"frequency_cm-1": 162, "symmetry": "Bg", "relative_intensity": null, "raman_active": true, "kinetic_energy": "Ca 80%, Te 20%", "motion": "stretches Ca–Te"}, {"frequency_cm-1": 163, "symmetry": "Ag", "relative_intensity": null, "raman_active": true, "kinetic_energy": "Ca 83%, Te 17%", "motion": "stretches Ca–Te"}, {"frequency_cm-1": 167, "symmetry": "Bu (⊥ b)", "relative_intensity": 2, "raman_active": false, "kinetic_energy": "Ca 73%, Te 15%", "motion": "stretches Ca–Te"}, {"frequency_cm-1": 174, "symmetry": "Au (∥ b)", "relative_intensity": 23, "raman_active": false, "kinetic_energy": "Ca 90%", "motion": "stretches Ca–Te"}, {"frequency_cm-1": 182, "symmetry": "Bg", "relative_intensity": null, "raman_active": true, "kinetic_energy": "Ca 95%", "motion": "stretches Ca–Te"}, {"frequency_cm-1": 183, "symmetry": "Bu (⊥ b)", "relative_intensity": 14, "raman_active": false, "kinetic_energy": "Ca 87%", "motion": "stretches Ca–Te"}, {"frequency_cm-1": 185, "symmetry": "Ag", "relative_intensity": null, "raman_active": true, "kinetic_energy": "Ca 96%", "motion": "stretches Ca–Te"}, {"frequency_cm-1": 217, "symmetry": "Bu (⊥ b)", "relative_intensity": 2, "raman_active": false, "kinetic_energy": "Ca 95%", "motion": "stretches Ca–Te"}]}, "structure": {"cell": {"a": 7.842, "b": 13.582, "c": 7.838, "beta": 109.48}, "sites": [["Sr", "2a", 0, 0, 0], ["Ca", "2d", 0, 0.5, 0.5], ["Ca", "4g", 0, 0.3328, 0], ["Ca", "4h", 0, 0.165, 0.5], ["Te", "4i", 0.2559, 0, 0.746], ["Te", "8j", 0.2447, 0.3297, 0.7456]], "relaxed_in": "r²SCAN+rVV10", "starting_structure": "a calculated one from the Alexandria database"}, "ground_state": {"method": "r²SCAN+rVV10", "program": "dft", "energy_above_hull_meV_per_atom": 6, "magnetic_order": "none"}, "notes_on_the_results": {"notes": ["The second strongest line, at 156 cm⁻¹, is 89% as strong as the strongest, so a small error could make them change places.", "The Born charges, as means over directions and each element's atoms, are 2.36 for Sr, 2.36 for Ca and −2.36 for Te."]}, "run_times": {"this_property": ["r²SCAN+rVV10 finite-difference Γ-point phonons with their ground state (12 atoms, 36 k-points): 84 s on 16 vCPUs (AMD EPYC).", "r²SCAN DFPT permittivity and Born charges with their ground state (12 atoms, 36 k-points, further k-points of its own for the field's response): 39 s on 16 vCPUs (AMD EPYC).", "Together these used 33 vCPU-minutes."]}}